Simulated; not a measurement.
{"formula": "ScTa3Ru4", "space_group": "Pmmm", "property": "optical response and colour of a metal", "method": {"name": "r²SCAN", "program": "dft", "known_error": "In our tests on 21 metals, its reflectance near 633 nm missed the measured one by 4 percentage points in the median, but by 19 to 28 in copper, TiN and AuAl₂, and in an earlier test by 38 in VN."}, "notes": ["The spectrum is that of independent particles, without local fields or spin–orbit coupling. The free electrons' damping isn't calculated, but taken as 0.1 eV. The transitions between bands are smeared by 0.1 eV, and their lifetimes, which would smooth peaks and dips, are left out.", "A reflectance is a flat surface's at normal incidence, and the colour is that of its mirror reflection in daylight. They and ε are means over polarisations. The film is free-standing and has that mean ε, and the sunlight is AM1.5G. The sphere is far smaller than the wavelength, and a value for a range is a mean over photon energy.", "These are the figures of the magnetic order that is given, and can change much with that order. The plasma energy and colour can be far off if the moments are false.", "The lowest plasmon is taken as the first energy at which ε₁ rises through zero with an ε₂ under 2, or under 5 if that zero is sharp. The strongest peak of energy loss can lie far higher. Over 8 eV ε₁ often grazes zero, so the plasmon can be many eV wide, and another zero could have counted. Its energy hasn't been tested against measurement.", "The remaining notes are on the crystal's structure and ground state.", "The magnetic orders were compared without spin–orbit coupling, which is strong on Ru, and can change which is lowest."], "caution": "The crystal's structure or ground state is in some doubt; see the notes after the results.", "structure": {"cell": {"a": 3.143, "b": 4.497, "c": 8.954}, "sites": [["Sc", "1a", 0, 0, 0], ["Ta", "1c", 0, 0, 0.5], ["Ta", "2r", 0, 0.5, 0.2487], ["Ru", "1f", 0.5, 0.5, 0], ["Ru", "1h", 0.5, 0.5, 0.5], ["Ru", "2s", 0.5, 0, 0.257]], "relaxed_in": "r²SCAN", "starting_structure": "a calculated one from the Alexandria database"}, "values": {"unscreened_plasma_energy_of_free_electrons_eV": 4.38, "least_unscreened_plasma_energy_over_polarisations_eV": 3.55, "polarisation_of_plasmon_and_onset": "along a", "lowest_plasmon_eV": 15.67, "interband_onset_eV": null, "reflectance_percent": {"450 nm": 54, "550 nm": 52, "633 nm": 49, "650 nm": 48}, "permittivity_at_633_nm": {"ε1": 15, "ε2": 20}, "interband_ε2": {"0.5 eV": 66, "0.75 eV": 33, "1 eV": 25, "1.25 eV": 19, "1.5 eV": 17, "2 eV": 20, "3 eV": 25, "5 eV": 16}, "colour_CIELAB": {"L*": 77, "a*": -1, "b*": -3, "C*": 3}, "sunlight_absorbed_by_an_opaque_piece_percent": 45, "daylight_through_a_10_nm_film_percent": 18, "width_of_hyperbolic_range_eV": 0.0, "absorption_of_a_small_sphere_in_water_um2_per_um3": {"400 to 700 nm": 8.0, "700 to 1350 nm": 5.8}, "mean_interband_ε2_from_800_to_2500_nm": 28}, "ground_state": {"method": "r²SCAN", "program": "dft", "energy_above_hull_meV_per_atom": 47, "magnetic_order": "ferromagnetic", "kind_of_order_is_decided_in_this_method": false}, "notes_on_the_results": {"notes": ["The free electrons' plasma energy is 4.38 eV (4.9 along a, 4.6 along b and 3.5 along c). The plasmon is given for light polarised along a, where the crystal conducts best. That polarisation's ε₁ first rises through zero at 1.21 eV, but with an ε₂ of 20 that is too damped to count as a plasmon. The lowest zero that is sharp, or has little loss, is the plasmon at 15.67 eV.", "Up to 8 eV, the mean ε₂ of the transitions between bands has a local peak of 26 at 2.6 eV. For light polarised along a, the ε₂ of the transitions between bands is already over 1 at 0.3 eV, the lowest energy that is looked at, so no onset is given. A clear window, in which it stays under 1 just above the plasmon, is looked for only where the plasmon lies under 5 eV.", "Between 0.5 and 5 eV, a small sphere of it in water absorbs with its most prominent peak at 1.38 eV, where its cross-section for each volume is 6.8 μm² per μm³ and ε is 3.1 + 18i for the polarisation that absorbs most. By 5 eV that cross-section has risen further, to 34. The sphere's plasmon needs ε₁ near −3.5 and a small ε₂.", "From 3.72 eV to 3.83 eV, ε₁ is negative for one polarisation and positive for another, and that is the widest of several such stretches. But to count as hyperbolic it has to be larger in size than ε₂ in both, and no such range is 0.05 eV wide. Within that stretch it comes nearest at 3.77 eV, where ε is 0.11 + 21i along a, 0.61 + 21i along b and −0.66 + 22i along c.", "The remaining notes are on the crystal's structure and ground state.", "The magnetic order is undecided, since the lowest states are too close to rank with confidence. DFT often gives a metal weak moments that the real one lacks, so this one's may not be real."]}, "run_times": {"this_property": ["r²SCAN single point with independent-particle optics (8 atoms, 704 k-points, 352-point k-mesh for the optics, 139 bands, k·p interpolation between the k-points, spin-polarised): 89 s on 16 vCPUs (AMD EPYC)."]}}